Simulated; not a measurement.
{"formula": "Y3Zn", "space_group": "Immm", "property": "relaxed structure and formation energy", "method": {"name": "r²SCAN", "program": "dft", "known_error": "On alloys and other crystals with few anions or none in our tests, it missed measured formation enthalpies by 0.05 eV per atom and volumes by 1.5% on average. Its competing phases and elements may have used any of our builds. Put on one zero, their energies agreed within 0.13 meV per atom in nine of ten, but about one magnetic run in fifty ended in another state."}, "notes": ["A learned potential took the relaxation's first steps, and DFT finished it. No distortion of lower symmetry was looked for, except any that an order of spins or orbitals brings, so the crystal may be unstable against one.", "The hull is built from a list of measured and predicted phases of these elements, in the same method. Most of those were relaxed by a learned potential and then loosely by DFT, which in a few left the potential's cell as it was.", "In our tests the cohesive energies of 22 transition metals missed by 0.4 eV per atom on average, and a compound carries its elements' errors in proportion.", "The states at the Fermi level are averaged over about 0.1 eV.", "A label such as Y1 counts that element's sites, in the structure's order.", "The formation energy is relative to hcp Y (ferromagnetic in r²SCAN, unlike the real metal; the moments lower that metal by about 40 meV per Y atom) and hcp Zn."], "values": {"formation_energy_eV_per_atom": -0.158, "energy_above_hull_meV_per_atom": 47, "cohesive_energy_eV_per_atom": 3.62, "band_gap_eV": 0.0, "states_at_fermi_level_per_eV_per_atom": 0.96, "unenhanced_sommerfeld_coefficient_mJ_per_K2_per_mol_of_atoms": 2.27, "density_g_per_cm3": 4.96, "volume_Å3_per_atom": 27.78, "magnetic_order": "none", "dimensions_of_bonding": 3, "is_polar": false, "nearest_neighbours_Å": {"Y–Zn": 3.02}, "neighbours": {"Y1": "4 Zn at 3.21 Å and 10 Y (4 at 3.55, 2 at 3.70 and 4 at 3.81 Å)", "Y2": "2 Zn at 3.02 Å (76° apart) and 10 Y at 3.35 to 3.81 Å", "Zn": "8 Y (4 at 3.02 and 4 at 3.21 Å) [cube]"}, "shortest_distances_of_other_pairs_Å": {"Zn–Zn": 3.7}, "lowest_mixture_of_other_formulas": [{"formula": "Y2Zn", "space_group": "Pnma", "share_of_atoms": 0.75, "formation_energy_eV_per_atom": -0.273, "structure_is_from": "OQMD"}, {"formula": "Y", "share_of_atoms": 0.25}], "energy_above_that_mixture_meV_per_atom": 47}, "structure": {"cell": {"a": 3.703, "b": 5.252, "c": 11.425}, "sites": [["Y", "2a", 0, 0, 0], ["Y", "4j", 0.5, 0, 0.2911], ["Zn", "2c", 0.5, 0.5, 0]], "relaxed_in": "r²SCAN", "before_relaxation": {"source": "a calculated one from the Alexandria database", "space_group": "Immm", "cell": {"a": 3.697, "b": 5.284, "c": 11.387}, "sites": [["Y", "2a", 0, 0, 0], ["Y", "4j", 0.5, 0, 0.2887], ["Zn", "2c", 0.5, 0.5, 0]]}}, "notes_on_the_results": {"notes": ["Another structure of this formula, one from Alexandria in space group P4/mmm, lies 4 meV per atom above the crystal, which counts as a tie, and its volume is about 2% larger.", "No lower state came from starting with parallel or opposed spins."]}, "run_times": {"relaxation_and_ground_state": ["The learned potential PET-MAD, first guess at the structure, which DFT may not use (4 atoms): 11 s on 4 vCPUs (AMD EPYC).", "r²SCAN single point, 14 runs: from 8 s (4 atoms, 400 k-points, light settings) to 18 s (4 atoms, 320 k-points, spin-polarised, light settings) on 4 vCPUs, summing to 3.0 min.", "r²SCAN single point, 2 runs (8 atoms, 200 k-points, spin-polarised, light settings): 5 to 17 s each on 16 vCPUs.", "r²SCAN relaxation (4 atoms, 320 k-points, 5 steps): 12 s on 4 vCPUs (AMD EPYC).", "r²SCAN relaxation (4 atoms, 1,944 k-points, 5 steps): 14 s on 16 vCPUs (AMD EPYC).", "r²SCAN single point with band energies (4 atoms, 432 k-points, bands at 327 k-points): 32 s on 4 vCPUs (Intel Xeon).", "Together these used 25 vCPU-minutes."]}}